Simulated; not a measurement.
{"formula": "YCu3O4", "space_group": "Pm-3n", "property": "magnetocrystalline anisotropy and orbital moments", "method": {"name": "r²SCAN with spin–orbit coupling, by second variation with a local stand-in for r²SCAN's exchange–correlation kernel in the spins' response", "program": "dft", "known_error": "On 20 ferromagnetic metals in our tests, given their measured structures and orders, it had the measured easy direction for 15 and the anisotropy constant within a factor of two for 10, but another order can reverse its sign."}, "notes": ["These values belong to the calculated collinear order, which may well not be the real one, and another order would have others.", "The finest k-mesh has 256 points, with 104 empty bands and a smearing of 0.1 eV.", "By its cubic symmetry the crystal has no anisotropy of second order.", "The remaining notes are on the crystal's structure and ground state.", "r²SCAN+U can choose the wrong magnetic order, or give one to a crystal that really has none."], "caution": "The crystal's structure or ground state is in some doubt; see the notes after the results.", "structure": {"cell": {"a": 5.611}, "sites": [["Y", "2a", 0, 0, 0], ["Cu", "6c", 0.25, 0, 0.5], ["O", "8e", 0.25, 0.25, 0.25]], "relaxed_in": "r²SCAN+U (U = 3 eV on Cu)", "starting_structure": "a calculated one from the Alexandria database"}, "values": {"anisotropy_constant_MJ_per_m3": null}, "ground_state": {"method": "r²SCAN+U", "program": "dft", "energy_above_hull_meV_per_atom": 89, "magnetic_order": "ferromagnetic", "kind_of_order_is_decided_in_this_method": false}, "notes_on_the_results": {"notes": ["None of the figures below is given as a value, since it is an oxide or a halide that comes out as a metal, which is often false and then spoils the anisotropy.", "Spin–orbit coupling is added to the collinear state by second variation. In r²SCAN the spin moments within atomic spheres are Cu 0.44, O 0.19 μB. This calculation leaves out the U, so its moments and gap differ from the ground state's. The net spin moment gives μ₀M = 0.26 T.", "Orbital moments within atomic spheres, in second variation, with the spins along a, and positive where parallel to the atom's spin: Cu 0.030 μB.", "The remaining notes are on the crystal's structure and ground state.", "The magnetic order is undecided, since the lowest states are too close to rank with confidence.", "The crystal comes out as a metal with its U, which suits insulators: a U favours moments, and an order of charges or orbitals that would open a gap can be missed."]}, "run_times": {"this_property": ["r²SCAN single point with force-theorem magnetic anisotropy (16 atoms, 256 k-points, spin-polarised): 4.0 min on 4 vCPUs (AMD EPYC)."]}}